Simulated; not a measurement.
{"formula": "CoZrBr6", "space_group": "C2/c", "property": "lattice thermal conductivity", "of": {"temperature_K": 600}, "method": {"name": "the phonons' Boltzmann equation with three-phonon, four-phonon and isotope scattering but none by spins, and wave-like tunnelling between branches, on forces from r²SCAN+U+rVV10", "program": "The DFT code, phono3py 4.13 and FourPhonon 1.3, with our own scripts for the force constants", "known_error": "In our tests near 300 K, some in PBEsol, crystals that were too anharmonic for this method or had imaginary modes came out at 0.3 to 4 times the measured value."}, "notes": ["The crystal is taken as perfectly ordered, and any mixing of its elements on one kind of site, as in a solid solution, would usually lower the conductivity, and greatly if their masses differ widely.", "The forces are those of the antiferromagnetic state that was calculated, at 0 K. Heat that the spins carry is left out, and so is their scattering of phonons. That scattering would lower the lattice's part, above all where the spins are disordered. In our test at 300 K, MnF₂, MnO and MnTe, and NiO and Fe₂O₃ with a U, came out at 0.7 to 1.4 times their measured conductivities, but Cr₂O₃ at 3.4 times.", "An element's sites are numbered in the order in which the structure lists them.", "Wavevectors q are in the reciprocal axes of the conventional cell.", "The remaining notes are on the crystal's structure and ground state.", "The crystal's structure is within 0.1 Å of space group P-31c.", "In our tests on five chlorides and bromides, the gap in r²SCAN with a U was up to 1.5 eV too narrow.", "r²SCAN+U+rVV10 can choose the wrong magnetic order, or give one to a crystal that really has none.", "With a U, an order of the d orbitals can distort a crystal far more than it really does."], "caution": "Some of these results are doubtful; see the notes after them.", "structure": {"cell": {"a": 6.543, "b": 11.38, "c": 12.472, "beta": 90.32}, "sites": [["Co", "4e", 0, 0.0014, 0.25], ["Zr", "4e", 0, 0.3335, 0.25], ["Br", "8f", 0.1494, 0.1659, 0.3725], ["Br", "8f", 0.1716, 0.1582, 0.8705], ["Br", "8f", 0.1775, 0.4938, 0.3713]], "relaxed_in": "r²SCAN+U+rVV10 (U = 2.3 eV on Co)", "starting_structure": "a calculated one, made by putting other elements into a structure from the Materials Project or the Crystallography Open Database and relaxing it with the learned potential PET-OMat"}, "values": {"conductivity_W_per_m_K": null}, "ground_state": {"method": "r²SCAN+U+rVV10", "program": "dft", "energy_above_hull_meV_per_atom": 3, "magnetic_order": "antiferromagnetic"}, "notes_on_the_results": {"notes": ["Those differ slightly, which adds to the error of any difference between the runs, and can by itself fail a check.", "The conductivity isn't settled, since at 600 K the calculated widths of its phonons are on average 9.5% of their frequencies, and we trust this perturbation theory only up to 8%. The fitted force constants give no imaginary phonon.", "Much of the heat would pass by tunnelling between modes, which this method overestimates in a crystal of weakly bound layers, chains or molecules. The solution itself came to 0.61 W/(m K), as a mean over directions. That and the figures below may be far off, and count as no values. In our tests, crystals that were too anharmonic mostly came out at 0.4 to 0.9 times their measured conductivities, but CuI at 4 times. The force constants were fitted to the forces in 86 randomly displaced supercells, with Born charges found by perturbation theory with PBEsol+U, on the crystal as relaxed in that, with a U of 3.32 eV on Co.", "By direction, the solution came to 0.78 W/(m K) along a, 0.76 along b and 0.30 along c. The lowest isn't settled, since much of it is tunnelling between modes, which this method overestimates across weakly bound layers or chains.", "The heat capacity is 1.41 MJ/(m³ K). In displacements as large as classical thermal motion's, the cubic forces are 30% of the harmonic ones. The strongest bonds set that figure, which says little of a loosely held atom. Over all the modes, most of which carry little heat, the phonons' widths are on average 9.5% of their frequencies. Four-phonon collisions make 19% of the scattering of those that carry the heat.", "Half of the heat is carried by phonons below 28 cm⁻¹, and nine tenths below 59, in a spectrum that reaches 269 and whose widest gap runs from 115 to 142. Half is carried by free paths of over 7.4 nm, in modes that hold 1.4% of the heat capacity. Half is carried by phonons that are faster than 1.5 km/s, and half by those that live longer than 4.3 ps. These medians follow whichever modes still carry the heat, so more scattering can raise them.", "By frequency, 31% of the heat is carried below 20 cm⁻¹, and from there, in steps of 10 cm⁻¹, the shares are 23, 20, 11, 6, 2, 2 and 2%, with 4% above 90. By branch, counted from the lowest at each wavevector, the first 6 carry 19, 20, 20, 11, 12 and 6%, and the other 42 together 12%.", "These are the 8 modes with the largest shares of the heat on this mesh of 450 wavevectors, each with its number of equivalent wavevectors, its frequency, speed and lifetime, and their joint share: branch 3 at q = (1/9, 0, 0), ×2, 17 cm⁻¹, 3.0 km/s, 14 ps, 2.2%; branch 3 at q = (0, 1/5, 0), ×2, 18 cm⁻¹, 3.0 km/s, 13 ps, 2.1%; branch 3 at q = (0, 1/5, 1/5), ×4, 19 cm⁻¹, 2.7 km/s, 9.2 ps, 2.0%; branch 3 at q = (1/9, 1/5, 0), ×4, 24 cm⁻¹, 2.8 km/s, 7.6 ps, 1.9%; branch 3 at q = (0, 0, 1/5), ×2, 13 cm⁻¹, 2.3 km/s, 19 ps, 1.7%; branch 2 at q = (0, 1/5, 1/5), ×4, 13 cm⁻¹, 1.8 km/s, 15 ps, 1.6%; branch 4 at q = (1/9, 1/5, −1/5), ×4, 25 cm⁻¹, 2.7 km/s, 7.0 ps, 1.4%; branch 1 at q = (0, 1/5, 1/5), ×4, 12 cm⁻¹, 1.6 km/s, 16 ps, 1.2%. The modes nearest Γ also stand for the longer waves that the mesh misses, so their shares, and those of the lowest frequencies, depend on the mesh. The four-phonon rates are sampled at random, so the lifetime and share of a mode that is scattered mostly that way can be far off.", "It would be 18% higher without four-phonon scattering, the same with one isotope of each element, and 2% lower by relaxation times, which treat every collision as resisting the flow. Tunnelling between modes gives 31% of it, or 0.19 W/(m K), which is left out of the shares of the heat above. Our own correction for the longest sound waves, which phono3py's mesh samples poorly, gives 8% of the conductivity. In grains of 100 nm, whose walls scatter every phonon, it is 0.56 W/(m K), or 92% as much. That includes 0.19 W/(m K) of tunnelling, which was calculated again with the walls' scattering added to the modes' widths. Of the heat in those grains, tunnelling aside, half is carried below 30 cm⁻¹ and nine tenths below 62, and the lowest three branches carry 56%. Tunnelling isn't calculated again for the mean values without four-phonon scattering and with one isotope of each element, but is held at 0.19 W/(m K).", "By the fitted force constants, the lowest optical mode at Γ is 21 cm⁻¹, moving the atoms mostly along b, with 74% of its kinetic energy on Br (25% on Br1 and 25% on Br3), 15% on Zr and 10% on Co; and the lowest mode of the waves that double the cell, at q = (0, 0, 1/2), is 14 cm⁻¹, with 75% of its kinetic energy on Br (26% on Br2 and 25% on Br1), 15% on Zr and 10% on Co. Under 40 cm⁻¹ the fit can be off by tens of cm⁻¹, and can hide a weak instability. A mode can be low because its atoms are heavy, so these shares needn't show which atom is held most loosely.", "At 600 K its phonons are strongly damped. Heat then also shifts their frequencies, which is left out, and can change the value by a third or more.", "A separate calculation of its harmonic spectrum, by frozen waves, found no imaginary mode at its own wavevectors.", "The remaining notes are on the crystal's structure and ground state.", "The crystal's relaxation began in space group P-31c with 16 atoms in the primitive cell, and didn't keep that symmetry."]}, "run_times": {"this_property": ["Drawing of randomly displaced supercells: 2 s on 4 vCPUs (AMD EPYC).", "r²SCAN+U+rVV10 single point, 84 runs (spin-polarised): from 18 s (48 atoms, 2 k-points) to 13 min (80 atoms, 2 k-points) on 16 vCPUs (Intel Xeon), summing to 3.1 h.", "r²SCAN+U+rVV10 single point, 6 runs (2 k-points, spin-polarised): from 9.9 min to 56 min (both of those: 80 atoms) on 16 vCPUs (Intel Xeon), summing to 3.4 h.", "PBEsol+U single point, 4 runs (16 atoms, spin-polarised): from 14 s (12 k-points, light settings) to 38 s (24 k-points) on 4 vCPUs (Intel Xeon), summing to 90 s.", "PBEsol+U search for the lowest filling of the orbitals, 2 runs (16 atoms, 9 k-points, spin-polarised, light settings): 39 s to 2.5 min each on 4 vCPUs (Intel Xeon).", "PBEsol+U relaxation, 2 runs (16 atoms, spin-polarised): 30 s (24 k-points, 9 steps) and 41 s (108 k-points, 2 steps) on 16 vCPUs (Intel Xeon).", "PBEsol+U single point with band energies, 3 runs (16 atoms, 108 k-points, spin-polarised): from 23 s (bands at 10 k-points) to 54 s (bands at 50 k-points) on 16 vCPUs (Intel Xeon), summing to 1.9 min.", "PBEsol+U DFPT permittivity and Born charges with their ground state (16 atoms, 32 k-points, 256-point k-mesh for the field's response in a reduced basis, spin-polarised): 5.0 min on 32 vCPUs (Intel Xeon).", "phono3py and FourPhonon, phonon Boltzmann transport with three-phonon scattering and randomly sampled four-phonon processes, after a fit of force constants to given forces (16 atoms, 450 three-phonon q-points): 5.5 min on 16 vCPUs (AMD EPYC).", "Together these used 109 vCPU-hours."]}}